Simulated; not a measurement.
{"formula": "SrMgRh", "space_group": "P-62m", "property": "electric field gradients and quadrupole couplings", "method": {"name": "r²SCAN", "program": "dft", "known_error": "In our tests on 74 crystals, 83 quadrupole couplings of various elements lay typically 10% from the measured ones, and within 25% four times in five, though small ones can be far off."}, "notes": ["The gradients are for atoms at rest. Vzz is the tensor's principal value of largest size. A coupling is the size of eQVzz/h, for the isotope's tabulated quadrupole moment Q (Stone, IAEA, INDC(NDS)-0833, 2021). A site's number counts its element's sites in the structure's order."], "caution": "Some of these results are doubtful; see the notes after them.", "structure": {"cell": {"a": 7.333, "c": 4.473}, "sites": [["Sr", "3f", 0.418, 0, 0], ["Mg", "3g", 0.7603, 0, 0.5], ["Rh", "1a", 0, 0, 0], ["Rh", "2d", "1/3", "2/3", 0.5]], "relaxed_in": "r²SCAN", "starting_structure": "a calculated one from the Alexandria database"}, "values": {"sites": {"Sr": {"Vzz_1e21_V_per_m2": -2.94, "asymmetry": 0.07, "isotope": "87Sr", "quadrupole_coupling_size_MHz": 21.7, "highest_NQR_line_MHz": 3.62}, "Mg": {"Vzz_1e21_V_per_m2": -0.74, "asymmetry": 0.09, "Vzz_axis": "at right angles to c", "isotope": "25Mg", "quadrupole_coupling_size_MHz": 3.57, "highest_NQR_line_MHz": 1.07}, "Rh1": {"Vzz_1e21_V_per_m2": -2.87, "asymmetry": 0.0}, "Rh2": {"Vzz_1e21_V_per_m2": 1.61, "asymmetry": 0.0}}}, "ground_state": {"method": "r²SCAN", "program": "dft", "energy_above_hull_meV_per_atom": 60, "magnetic_order": "none"}, "notes_on_the_results": {"notes": ["Among the atoms of Mg, Vzz lies along 3 different directions.", "At Sr, Rh1 and Rh2, a coarser mesh of k-points may change the gradient by up to a quarter, or by 0.04 × 10²¹ V/m² where it is small.", "The remaining notes are on the crystal's structure and ground state.", "Another structure of this formula, one from Alexandria in space group P4/nmm, lies 31 meV per atom below the crystal."]}, "run_times": {"this_property": ["r²SCAN single point with electric field gradients (9 atoms, 2,178 k-points): 25 s on 16 vCPUs (Intel Xeon).", "r²SCAN single point with electric field gradients (9 atoms, 1,134 k-points): 49 s on 4 vCPUs (Intel Xeon).", "Together these used 9.9 vCPU-minutes."]}}